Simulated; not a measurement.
{"formula": "Na2Cd(SO4)2", "space_group": "C2/c", "property": "spin–orbit splittings at the band edges", "method": {"name": "r²SCAN with spin–orbit coupling", "program": "dft", "known_error": "In our tests on 11 semiconductors with no atom heavier than tellurium, r²SCAN's split-off energies were typically 5% under the measured ones (in Carrier and Wei, arXiv:cond-mat/0403409), while its gaps are usually too narrow, and its spin splittings have had only one test against measurement (Sakano et al., arXiv:1205.3005)."}, "notes": ["The bands, and so the gap, were made self-consistent with spin–orbit coupling, with no atom moved.", "The crystal has an inversion, which with time reversal keeps every level twofold, so no band's spins are split.", "Coordinates of k are in the reciprocal axes of the conventional cell.", "The remaining notes are on the crystal's structure and ground state.", "The gap in r²SCAN is typically 20 to 30% too narrow, by our tests."], "values": {"r²SCAN_gap_without_the_coupling_eV": 4.79, "r²SCAN_gap_with_the_coupling_eV": 4.79, "valence_top_at": "near k = (0.78, 0, −0.56)", "conduction_bottom_at": "Γ", "valence_spin_splitting_meV": 0, "valence_spin_splitting_coefficient_α_eV_Å": 0, "conduction_spin_splitting_meV": 0, "conduction_spin_splitting_coefficient_α_eV_Å": 0}, "structure": {"cell": {"a": 10.005, "b": 8.211, "c": 8.606, "beta": 113.86}, "sites": [["Na", "8f", 0.1379, 0.0551, 0.436], ["Cd", "4e", 0, 0.5657, 0.25], ["S", "8f", 0.1895, 0.2866, 0.1883], ["O", "8f", 0.1157, 0.1283, 0.1336], ["O", "8f", 0.1363, 0.4106, 0.0524], ["O", "8f", 0.1497, 0.2288, 0.7527], ["O", "8f", 0.1587, 0.3461, 0.3348]], "relaxed_in": "r²SCAN", "starting_structure": "a measured one from the Crystallography Open Database"}, "ground_state": {"method": "r²SCAN", "program": "dft", "energy_above_hull_meV_per_atom": 0, "magnetic_order": "none"}, "notes_on_the_results": {"notes": ["Without the coupling, neither edge is a threefold level that lies clear of the other bands, so no split-off energy is given."]}, "run_times": {"this_property": ["r²SCAN+SOC single point with band energies (26 atoms, 32 k-points, with a search for the band edges over many further k-points): 25 s on 16 vCPUs (AMD EPYC)."]}}